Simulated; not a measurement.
{"material": "amorphous SiO₂/largely crystalline HfO₂ with an oxide layer of 50% Pr and 50% Zr", "family": "dipole layers between amorphous silica and largely crystalline hafnia", "design": {"dopant": "Zr", "codopant": "Pr", "share": 50}, "added_cations_1e14_per_cm2": {"Pr": 3.63, "Zr": 3.63}, "method": "Learned potentials made this structure. NEP89 quenched the two films, and PET-MAD relaxed them, and then, with every mass set to 25 u, melted the middle of the stack at 5000 K, held it at 3200 K for 4.5 ps, cooled it to 1400 K in 9 ps and then to 100 K, and relaxed it. r²SCAN in our DFT code at 500 eV (PAW, Γ point, dipole correction) then relaxed it for up to 12 steps, towards 0.12 eV/Å. Atoms tagged 0 stayed where the potentials put them, and those tagged 2 moved as one body. The undoped stacks' and crystalline oxides' values were calculated beforehand in our DFT code, with the same PAW files. A threshold shift is the vacuum step of a blank, which is the same stack with a layer of HfO₂, less this stack's. The learned potential is poor for open 4f shells, so it melted La in place of Pr, and only the DFT relaxation tells the two apart. There Pr is trivalent, with its 4f electrons held in the core, so their levels are left out of the gap.", "check_against_measurements": "This method missed its check: for six elements, differences between mean shifts were 0.32 V off, where 0.25 was allowed and predicting no change gives 0.44. That supports a large change's direction, and not its size. The other quantities are unchecked. No measured shift was compared for Pr. No measured shift was compared for Zr.", "limits": "There is no silicon channel, gate metal or fixed charge, and the layer was put at the interface by hand. The potentials have no explicit long-range electrostatics. PET-MAD's energies favour large dipoles more than r²SCAN's do, so it probably exaggerates differences between layers. The slab's free faces can set its gap. The melt's height is fixed by an assumed volume for each oxide, which the added thickness mostly repeats.", "note": "This is one small glass. Its step scatters from glass to glass by 0.6 to 1.2 V, depending on the layer, so only the mean of many is a prediction. A state's shares are as our DFT code divides it among the atoms, and another division would give other shares.", "caution": "Some of these results are doubtful; see the notes after them.", "zero_of_the_shifts": "The blank only adds HfO₂ to HfO₂, which should shift nothing, yet its vacuum step lies 0.26 ± 0.05 V from that of the stack with no layer, for an unknown cause. So the zero of these shifts is unsure by about that much, and those from the blank were mostly more negative than the measured ones.", "threshold_shift_of_all_cells_V": {"mean": -0.477, "standard_error": 0.066, "cells": 127, "mean_from_the_stack_with_no_layer": -0.214}, "r2SCAN": {"vacuum_step_hafnia_less_silica_eV": -1.072, "slab_gap_eV": 3.656, "highest_filled_state_shares": {"O": 0.92, "Si": 0.0, "Hf": 0.07, "Zr": 0.0, "Pr": 0.0}, "lowest_empty_state_shares": {"O": 0.39, "Si": 0.01, "Hf": 0.03, "Zr": 0.48, "Pr": 0.09}, "threshold_shift_V": -0.098, "largest_force_left_eV_per_angstrom": 0.155, "dopants": {"Pr": {"effective_coordination_number": 5.73, "oxygen_bond_angstrom": 2.436, "share_of_its_oxygens_on_Si": 0.38, "share_of_its_oxygens_on_Hf": 0.58}, "Zr": {"effective_coordination_number": 4.36, "oxygen_bond_angstrom": 2.037, "share_of_its_oxygens_on_Si": 0.44, "share_of_its_oxygens_on_Hf": 0.44}}, "Si_O_Si_bridges": 42, "oxygens_on_one_Si": 12, "O_O_bonds": 0}, "structure_from_the_learned_potentials": {"cell_angstrom": [10.5, 10.5, 29.0], "elements": "O O O O O Si Si O O O O O O O Si O O Si O O O Si Si Si Si O O Si O O O Si O Si O O O O O O O Si O O O Si O Si O O Si Si O O Si O Si O O Si Si O O O Si O Si O O Si O Si Hf Hf Hf Hf Hf O O O O Hf O O Hf O Hf Hf Hf O O O O Hf O Hf O O O O O O O O O O O O O O O Hf Hf O Hf O Hf O O O Hf O Hf O O O O Hf O Hf O Hf Hf Hf O O O O O O O O O Hf O Zr O Pr Zr Zr O Pr O Pr O Pr Zr O O O O O O O O O", "tags": "1110111100111110000111101000101100000110110110000100000100101100011000012121212121222121221112221112222122112112122122121111221111112122122122111111111111111111111111", "positions_angstrom": [[10.064, 9.737, 14.666], [2.544, 8.702, 10.602], [1.912, 4.514, 9.903], [6.349, 4.383, 5.575], [6.938, 8.806, 9.276], [2.297, 9.568, 11.97], [0.776, 3.54, 10.617], [7.409, 7.44, 11.434], [3.03, 7.819, 5.928], [0.044, 4.913, 8.306], [10.273, 0.236, 9.888], [9.482, 1.714, 15.161], [8.414, 9.832, 11.452], [6.166, 5.116, 11.174], [2.979, 1.395, 10.462], [4.617, 9.996, 6.096], [5.6, 1.878, 5.582], [1.66, 4.864, 8.362], [2.139, 3.711, 7.33], [0.131, 4.158, 11.932], [8.426, 4.988, 10.005], [6.872, 4.965, 9.689], [2.513, 9.329, 9.109], [7.954, 4.515, 5.84], [6.263, 6.467, 12.114], [3.749, 8.804, 8.276], [10.024, 2.492, 7.261], [2.183, 3.877, 5.709], [6.602, 3.292, 9.498], [4.959, 3.397, 7.655], [0.678, 9.666, 12.051], [10.433, 0.753, 14.229], [3.728, 3.622, 5.279], [8.817, 10.15, 5.976], [9.662, 0.844, 5.244], [1.021, 2.878, 5.114], [1.15, 9.013, 8.274], [1.926, 5.492, 16.777], [6.356, 6.214, 8.795], [2.187, 6.271, 7.767], [1.71, 2.254, 10.916], [1.863, 5.308, 15.176], [5.723, 0.973, 8.054], [9.438, 8.345, 9.639], [2.613, 0.442, 9.212], [6.803, 7.678, 8.126], [1.872, 5.429, 5.3], [10.202, 9.527, 8.758], [5.679, 7.827, 6.957], [3.184, 0.448, 11.785], [5.149, 3.364, 6.027], [10.038, 2.383, 5.633], [9.385, 9.998, 7.477], [8.171, 4.303, 7.455], [5.798, 0.552, 6.472], [4.319, 2.186, 10.023], [9.48, 3.697, 8.203], [8.848, 3.365, 5.093], [9.782, 1.158, 12.645], [4.233, 8.568, 6.762], [8.041, 8.568, 10.48], [9.946, 3.004, 9.714], [7.244, 10.468, 6.092], [8.555, 5.945, 5.323], [9.135, 7.288, 6.042], [0.598, 4.301, 14.955], [5.403, 2.397, 8.831], [8.223, 7.359, 7.401], [0.26, 7.228, 6.22], [1.817, 6.752, 6.255], [8.934, 8.699, 5.241], [9.917, 0.0, 11.475], [0.976, 1.331, 23.47], [5.275, 4.877, 19.766], [3.57, 3.081, 22.386], [10.435, 8.429, 19.566], [8.818, 6.581, 22.362], [4.079, 4.917, 18.129], [2.454, 4.83, 22.09], [6.398, 6.659, 19.768], [7.699, 4.832, 22.078], [2.909, 3.172, 18.132], [4.941, 3.085, 23.859], [7.383, 10.075, 23.896], [6.235, 1.33, 23.482], [1.17, 9.942, 20.128], [3.571, 6.583, 22.383], [7.813, 3.011, 18.75], [8.816, 10.081, 22.361], [2.127, 3.079, 23.907], [6.578, 7.126, 16.888], [1.483, 1.846, 18.738], [9.272, 4.636, 18.152], [6.236, 4.831, 23.479], [10.185, 3.081, 23.837], [0.98, 4.828, 23.472], [4.011, 8.097, 18.059], [10.344, 10.057, 18.055], [9.148, 1.589, 18.158], [4.98, 1.337, 21.9], [4.981, 8.331, 21.899], [7.384, 6.581, 23.893], [2.126, 6.581, 23.899], [4.153, 10.096, 20.189], [7.7, 8.33, 22.075], [10.228, 1.334, 21.881], [3.858, 3.148, 20.178], [9.328, 3.079, 20.246], [10.228, 8.335, 21.882], [6.394, 3.189, 20.203], [1.658, 4.492, 19.101], [6.237, 8.328, 23.477], [7.875, 6.367, 18.293], [7.384, 3.082, 23.895], [0.979, 8.332, 23.47], [3.824, 6.565, 20.216], [3.569, 10.084, 22.382], [4.94, 10.084, 23.854], [9.039, 6.527, 20.113], [2.125, 10.082, 23.903], [5.482, 8.815, 16.659], [6.356, 9.167, 18.548], [5.159, 1.473, 19.845], [8.921, 10.015, 20.166], [10.186, 6.582, 23.837], [4.94, 6.583, 23.859], [6.856, 1.148, 18.857], [5.1, 8.24, 19.806], [1.503, 6.809, 14.561], [2.5, 6.413, 18.496], [4.781, 7.555, 15.193], [10.409, 4.942, 19.84], [8.817, 3.082, 22.362], [10.44, 1.088, 19.688], [2.452, 1.333, 22.087], [10.228, 4.829, 21.884], [6.674, 4.696, 18.202], [2.455, 8.335, 22.089], [4.978, 4.836, 21.9], [4.11, 1.518, 18.202], [10.184, 10.087, 23.836], [7.699, 1.33, 22.084], [1.045, 6.719, 19.918], [8.2, 10.208, 18.147], [2.968, 2.63, 16.166], [3.533, 7.151, 13.783], [2.823, 8.95, 13.328], [10.305, 7.916, 15.907], [3.479, 1.257, 14.935], [9.32, 3.965, 15.77], [7.959, 3.555, 14.294], [2.462, 10.188, 18.121], [3.348, 5.14, 14.49], [6.099, 5.299, 15.539], [6.81, 5.963, 13.532], [8.495, 3.735, 11.947], [7.294, 1.601, 15.242], [1.312, 7.996, 17.811], [8.657, 5.816, 15.989], [5.459, 1.74, 14.501], [8.915, 8.116, 17.992], [7.448, 2.917, 16.65], [7.129, 10.253, 16.25], [3.95, 10.188, 16.063], [1.53, 1.027, 14.309], [4.783, 7.082, 12.232]]}, "structure_after_r2SCAN": {"cell_angstrom": [10.5, 10.5, 29.0], "elements": "O O O O O Si Si O O O O O O O Si O O Si O O O Si Si Si Si O O Si O O O Si O Si O O O O O O O Si O O O Si O Si O O Si Si O O Si O Si O O Si Si O O O Si O Si O O Si O Si Hf Hf Hf Hf Hf O O O O Hf O O Hf O Hf Hf Hf O O O O Hf O Hf O O O O O O O O O O O O O O O Hf Hf O Hf O Hf O O O Hf O Hf O O O O Hf O Hf O Hf Hf Hf O O O O O O O O O Hf O Zr O Pr Zr Zr O Pr O Pr O Pr Zr O O O O O O O O O", "tags": "1110111100111110000111101000101100000110110110000100000100101100011000012121212121222121221112221112222122112112122122121111221111112122122122111111111111111111111111", "positions_angstrom": [[10.112, 9.722, 14.504], [2.601, 8.654, 10.581], [1.981, 4.507, 9.886], [6.349, 4.383, 5.575], [6.954, 8.757, 9.325], [2.372, 9.501, 11.96], [0.878, 3.516, 10.62], [7.566, 7.333, 11.472], [3.03, 7.819, 5.928], [0.044, 4.913, 8.306], [10.268, 0.22, 9.882], [9.65, 1.698, 15.076], [8.472, 9.758, 11.472], [6.507, 5.0, 11.185], [3.034, 1.364, 10.509], [4.617, 9.996, 6.096], [5.6, 1.878, 5.582], [1.66, 4.864, 8.362], [2.139, 3.711, 7.33], [0.168, 4.15, 11.892], [8.564, 4.712, 9.742], [6.988, 4.883, 9.611], [2.512, 9.32, 9.112], [7.954, 4.515, 5.84], [6.388, 6.355, 12.12], [3.749, 8.804, 8.276], [10.024, 2.492, 7.261], [2.183, 3.877, 5.709], [6.619, 3.23, 9.468], [4.959, 3.397, 7.655], [0.756, 9.618, 12.0], [10.563, 0.722, 14.16], [3.728, 3.622, 5.279], [8.817, 10.15, 5.976], [9.662, 0.844, 5.244], [1.021, 2.878, 5.114], [1.15, 9.013, 8.274], [2.134, 5.391, 16.523], [6.428, 6.184, 8.819], [2.187, 6.271, 7.767], [1.837, 2.272, 11.024], [1.984, 5.144, 14.94], [5.723, 0.973, 8.054], [9.471, 8.314, 9.62], [2.608, 0.43, 9.263], [6.803, 7.678, 8.126], [1.872, 5.429, 5.3], [10.202, 9.527, 8.758], [5.679, 7.827, 6.957], [3.277, 0.382, 11.803], [5.149, 3.364, 6.027], [10.038, 2.383, 5.633], [9.385, 9.998, 7.477], [8.171, 4.303, 7.455], [5.798, 0.552, 6.472], [4.362, 2.153, 10.042], [9.48, 3.697, 8.203], [8.848, 3.365, 5.093], [9.859, 1.142, 12.565], [4.233, 8.568, 6.762], [8.097, 8.494, 10.499], [10.146, 2.9, 9.673], [7.244, 10.468, 6.092], [8.555, 5.945, 5.323], [9.135, 7.288, 6.042], [0.761, 4.094, 14.782], [5.397, 2.384, 8.822], [8.223, 7.359, 7.401], [0.26, 7.228, 6.22], [1.817, 6.752, 6.255], [8.934, 8.699, 5.241], [9.973, -0.07, 11.464], [1.2, 1.187, 23.179], [5.497, 4.761, 19.473], [3.795, 2.937, 22.094], [10.635, 8.294, 19.288], [9.043, 6.437, 22.071], [4.306, 4.799, 17.798], [2.678, 4.686, 21.799], [6.608, 6.528, 19.448], [7.923, 4.688, 21.786], [3.106, 3.021, 17.864], [5.165, 2.941, 23.568], [7.608, 9.931, 23.604], [6.46, 1.185, 23.19], [1.359, 9.805, 19.88], [3.796, 6.439, 22.092], [8.004, 2.86, 18.458], [9.041, 9.937, 22.07], [2.352, 2.935, 23.615], [6.701, 6.969, 16.607], [1.682, 1.696, 18.41], [9.457, 4.434, 17.837], [6.46, 4.687, 23.188], [10.41, 2.937, 23.546], [1.204, 4.684, 23.181], [4.195, 7.977, 17.82], [10.578, 9.923, 17.783], [9.326, 1.43, 17.88], [5.205, 1.193, 21.609], [5.205, 8.187, 21.607], [7.609, 6.437, 23.602], [2.35, 6.437, 23.608], [4.342, 9.96, 19.905], [7.924, 8.186, 21.783], [10.452, 1.19, 21.589], [4.064, 3.024, 19.875], [9.536, 2.934, 19.956], [10.453, 8.191, 21.591], [6.597, 3.069, 19.908], [1.866, 4.357, 18.828], [6.461, 8.184, 23.186], [8.109, 6.236, 17.913], [7.608, 2.938, 23.604], [1.204, 8.188, 23.179], [4.04, 6.407, 19.934], [3.793, 9.94, 22.091], [5.164, 9.94, 23.563], [9.245, 6.364, 19.782], [2.349, 9.938, 23.612], [5.65, 8.689, 16.394], [6.543, 9.041, 18.265], [5.356, 1.335, 19.558], [9.125, 9.874, 19.881], [10.411, 6.438, 23.545], [5.164, 6.439, 23.567], [7.059, 0.999, 18.615], [5.323, 8.09, 19.525], [1.599, 6.615, 14.282], [2.69, 6.294, 18.237], [4.722, 7.402, 15.076], [10.598, 4.79, 19.539], [9.041, 2.938, 22.071], [10.64, 0.946, 19.386], [2.677, 1.189, 21.796], [10.452, 4.685, 21.593], [6.872, 4.576, 17.896], [2.679, 8.191, 21.798], [5.203, 4.692, 21.608], [4.31, 1.371, 17.922], [10.408, 9.943, 23.545], [7.924, 1.186, 21.793], [1.244, 6.572, 19.652], [8.388, 10.072, 17.858], [3.33, 2.598, 15.873], [3.642, 6.99, 13.541], [2.913, 8.836, 13.284], [10.532, 7.839, 15.675], [3.675, 1.125, 14.675], [9.423, 3.943, 15.509], [8.12, 3.439, 14.019], [2.685, 10.028, 17.917], [3.49, 4.986, 14.265], [5.768, 5.108, 15.564], [6.657, 5.888, 13.61], [8.595, 3.426, 11.75], [7.455, 1.482, 14.982], [1.52, 7.87, 17.558], [9.05, 5.883, 15.817], [5.639, 1.543, 14.179], [9.096, 8.02, 17.717], [7.534, 2.796, 16.381], [7.278, 10.141, 15.989], [4.114, 10.08, 15.833], [1.663, 0.94, 14.189], [4.906, 6.985, 11.982]]}, "notes_on_the_results": {"known_limit": "Where our DFT code holds a lanthanide's 4f shell in the core, it uses pslibrary's PAW files with an added f projector. That projector was set by agreement with VASP, so a repeat in VASP isn't wholly independent. "}, "run_times": ["melt and quench of 2 cells with the learned potential PET-MAD, 64 runs (166 atoms): 2,256 to 5,454 s each on 4 vCPUs (AMD EPYC, Intel Xeon).", "r²SCAN relaxation in our DFT code, 128 runs (166 atoms): 138 to 1,035 s each on 16 vCPUs (AMD EPYC, Intel Xeon).", "HSE06 single point in our DFT code, 4 runs (166 atoms): 427 to 1,024 s each on 16 vCPUs (AMD EPYC, Intel Xeon)."]}